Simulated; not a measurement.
{"material": "amorphous Sn₀.₇Ta₀.₃O₂.₁₅ on GaN", "family": "amorphous insulators on GaN and silicon carbide", "design": {"channel": "GaN", "host": "Sn", "guest": "Ta", "share": 0.3, "nitrogen": 0}, "what": "one cell of amorphous Sn₀.₇Ta₀.₃O₂.₁₅", "formula": "Sn23Ta10O71", "method": "Quenched from the melt with the learned potential PET-MAD, which also gave the vibrations, and relaxed with its cell in r²SCAN (our DFT code). The gap with vibrations is from one snapshot, so its difference from the gap at rest is noisy. A gap is at Γ. It passes over one filled level for every 20 anions, and up to as many empty ones that are spread over fewer than ten atoms. The optical permittivity is from r²SCAN in VASP.", "check_against_measurements": {"summary": "Barriers for holes were compared with 18 photoemission values from three groups, mostly of simple oxides on GaN. A change of insulator within one group's values was 0.63 eV off, against 1.03 eV for predicting no change, but among the metal oxides alone it was hardly better than predicting no change. Barriers for electrons failed the same check (1.6 eV off, no better than no change), and oxynitrides, the interface's own dipole and the other properties are unchecked.", "properties": {"barrier for holes": {"bar": "missed, with an error in a change of 0.63 eV, where 0.5 was allowed and predicting no change gives 1.03", "least_change_taken_as_resolved": "0.65 eV"}}, "failed": {"barrier for electrons": "an error in a change of 1.63 eV, against a bar of 0.50 and 1.60 for predicting no change"}}, "known_limit": "Against 12 measured cases on GaN and SiC, ten of this method's conduction edges were within about 0.8 eV, as often high as low. MgO's was about 3 eV too low, and that of an oxide of Al and Ti 1.5 eV too high. So a change in the barrier for electrons between insulators was no better than predicting none.", "caveats": ["By our own rule, a cell is partly crystallised if its cations' strongest Bragg peak is over half a perfect crystal's. Glassy ones have 0.15 to 0.4 of it, and some lie between.", "The hybrid's gaps of these glasses can miss those of real films by about 2 eV either way. Silica's is 9.9 eV against a measured 8.9 (Afanas'ev and Stesmans, 2000), and MgO's barriers on GaN are 2.3 eV for holes and 0.1 for electrons, against a measured 1.2 and 2.8 (Supardan and colleagues, 2019)."], "quench_ps": 14.4, "partly_crystallised": false, "density_g_cm3": 6.096, "optical_permittivity_zz": 3.774, "gap_ev": {"r2scan": 2.499, "hse06": 3.566, "dielectric_dependent_pbe0": 4.454, "dielectric_dependent_pbe0_with_vibrations": 4.354}, "cations": {"Sn": {"anions_around": 5.391, "median_bond_angstrom": 2.052}, "Ta": {"anions_around": 5.7, "median_bond_angstrom": 1.97}}, "largest_force_left_ev_angstrom": 0.062, "structure_from_learned_potential": {"lattice_angstrom": [[11.583, 0.0, 0.0], [0.0, 11.583, 0.0], [0.0, 0.0, 11.583]], "sites_fractional": [["O", 0.9754, 0.2289, 0.5164], ["Sn", 0.6074, 0.9163, 0.3516], ["Sn", 0.9001, 0.2677, 0.6653], ["O", 0.1912, 0.551, 0.1563], ["Sn", 0.3652, 0.785, 0.3707], ["O", 0.8786, 0.4778, 0.0265], ["O", 0.5423, 0.3145, 0.2856], ["Sn", 0.2884, 0.3617, 0.0825], ["O", 0.7052, 0.6523, 0.7715], ["O", 0.105, 0.3725, 0.1217], ["Sn", 0.39, 0.0344, 0.4784], ["O", 0.631, 0.0198, 0.5788], ["O", 0.7161, 0.1594, 0.0369], ["O", 0.351, 0.9193, 0.9287], ["O", 0.8208, 0.8884, 0.1769], ["Sn", 0.5501, 0.4707, 0.0112], ["O", 0.4438, 0.3106, 0.9989], ["O", 0.4882, 0.8268, 0.2548], ["Sn", 0.8245, 0.8128, 0.5322], ["O", 0.6253, 0.8842, 0.9867], ["O", 0.2704, 0.9331, 0.3909], ["Sn", 0.7397, 0.9955, 0.0691], ["O", 0.6615, 0.3503, 0.9506], ["O", 0.525, 0.2341, 0.7776], ["O", 0.5983, 0.5512, 0.5766], ["O", 0.0317, 0.6941, 0.0665], ["O", 0.7395, 0.0335, 0.3746], ["O", 0.4743, 0.0733, 0.0135], ["O", 0.2885, 0.4006, 0.6957], ["O", 0.2509, 0.3796, 0.9085], ["Ta", 0.243, 0.0389, 0.7239], ["Ta", 0.6888, 0.7397, 0.9087], ["Ta", 0.6518, 0.1622, 0.4746], ["O", 0.5162, 0.756, 0.8125], ["O", 0.3686, 0.6352, 0.6879], ["O", 0.2193, 0.1893, 0.0941], ["O", 0.0217, 0.8624, 0.2476], ["Ta", 0.2783, 0.5454, 0.5702], ["O", 0.6048, 0.9808, 0.1804], ["Sn", 0.5779, 0.1843, 0.9312], ["O", 0.2501, 0.6766, 0.9237], ["O", 0.7854, 0.8778, 0.6863], ["O", 0.3839, 0.4523, 0.4922], ["O", 0.8405, 0.4237, 0.6492], ["O", 0.8111, 0.3238, 0.1818], ["Ta", 0.1412, 0.4401, 0.7874], ["Sn", 0.4122, 0.3186, 0.3918], ["O", 0.854, 0.2495, 0.8443], ["O", 0.1199, 0.9588, 0.0716], ["Sn", 0.9641, 0.112, 0.8811], ["Sn", 0.3448, 0.7758, 0.8244], ["O", 0.2957, 0.3736, 0.2625], ["Sn", 0.7644, 0.5297, 0.5465], ["Ta", 0.0195, 0.534, 0.0734], ["O", 0.6698, 0.0553, 0.8366], ["Sn", 0.1822, 0.929, 0.2356], ["O", 0.1052, 0.0769, 0.3088], ["O", 0.3055, 0.1526, 0.8392], ["Ta", 0.6954, 0.3863, 0.2758], ["O", 0.7401, 0.2674, 0.3972], ["O", 0.9783, 0.2211, 0.0164], ["O", 0.4887, 0.4821, 0.8403], ["O", 0.8336, 0.7675, 0.9677], ["O", 0.3313, 0.9809, 0.1506], ["Ta", 0.4752, 0.9153, 0.0857], ["Sn", 0.9004, 0.9801, 0.3146], ["O", 0.1221, 0.0475, 0.8584], ["O", 0.2498, 0.8766, 0.7213], ["Sn", 0.1204, 0.176, 0.4551], ["O", 0.3918, 0.5126, 0.0774], ["O", 0.6294, 0.4782, 0.1616], ["Sn", 0.3019, 0.6635, 0.086], ["Sn", 0.0523, 0.2006, 0.1735], ["O", 0.4385, 0.7602, 0.0516], ["Sn", 0.3909, 0.3259, 0.815], ["Sn", 0.2619, 0.0553, 0.991], ["Sn", 0.8207, 0.3139, 0.0089], ["O", 0.3831, 0.0601, 0.6435], ["O", 0.1546, 0.084, 0.6001], ["O", 0.5201, 0.2474, 0.512], ["O", 0.1404, 0.5536, 0.6706], ["Sn", 0.9631, 0.8486, 0.0727], ["O", 0.0807, 0.2955, 0.3238], ["O", 0.1626, 0.4898, 0.4454], ["Ta", 0.1335, 0.4527, 0.2935], ["O", 0.0737, 0.5089, 0.9167], ["O", 0.0542, 0.315, 0.7439], ["O", 0.9947, 0.52, 0.2463], ["O", 0.2578, 0.7629, 0.2296], ["Sn", 0.5414, 0.6034, 0.7259], ["O", 0.9079, 0.083, 0.7184], ["O", 0.7459, 0.4984, 0.3806], ["O", 0.7488, 0.1886, 0.615], ["O", 0.4724, 0.8739, 0.4769], ["O", 0.2976, 0.1862, 0.4336], ["O", 0.6287, 0.6253, 0.9942], ["O", 0.8747, 0.6568, 0.5556], ["Ta", 0.7399, 0.0343, 0.6978], ["O", 0.9361, 0.9258, 0.4717], ["O", 0.91, 0.1052, 0.2007], ["O", 0.7053, 0.792, 0.4139], ["O", 0.2936, 0.674, 0.4717], ["O", 0.5235, 0.0738, 0.3792], ["O", 0.8909, 0.983, 0.9728]]}, "structure_after_r2scan": {"lattice_angstrom": [[11.639, -0.106, 0.138], [-0.106, 11.724, -0.19], [0.138, -0.19, 11.337]], "sites_fractional": [["O", 0.9706, 0.2199, 0.514], ["Sn", 0.6008, 0.9231, 0.3616], ["Sn", 0.8938, 0.2695, 0.6633], ["O", 0.1872, 0.5526, 0.1568], ["Sn", 0.3557, 0.792, 0.3764], ["O", 0.8852, 0.4738, 0.0227], ["O", 0.5405, 0.3299, 0.282], ["Sn", 0.2908, 0.3563, 0.0829], ["O", 0.7116, 0.6458, 0.7443], ["O", 0.1113, 0.367, 0.1214], ["Sn", 0.379, 0.0448, 0.4782], ["O", 0.6213, 0.0255, 0.5781], ["O", 0.7142, 0.1614, 0.0475], ["O", 0.3696, 0.9021, 0.9432], ["O", 0.8208, 0.8935, 0.1668], ["Sn", 0.5572, 0.4775, 0.0181], ["O", 0.4455, 0.3091, 0.0023], ["O", 0.4856, 0.8268, 0.2613], ["Sn", 0.8177, 0.8165, 0.5334], ["O", 0.6301, 0.876, 0.9805], ["O", 0.262, 0.9359, 0.3925], ["Sn", 0.7375, 0.9966, 0.0607], ["O", 0.662, 0.3504, 0.9606], ["O", 0.5252, 0.2263, 0.7834], ["O", 0.6002, 0.521, 0.5784], ["O", 0.0205, 0.6955, 0.0649], ["O", 0.7342, 0.0407, 0.3746], ["O", 0.474, 0.0717, 0.0225], ["O", 0.2941, 0.3957, 0.6921], ["O", 0.2553, 0.3656, 0.9061], ["Ta", 0.2311, 0.0303, 0.7223], ["Ta", 0.6987, 0.7393, 0.8884], ["Ta", 0.6435, 0.1706, 0.4774], ["O", 0.5258, 0.7495, 0.8059], ["O", 0.3717, 0.6335, 0.6897], ["O", 0.2282, 0.185, 0.0979], ["O", 0.0172, 0.8697, 0.239], ["Ta", 0.2754, 0.5495, 0.5681], ["O", 0.607, 0.9729, 0.1806], ["Sn", 0.5748, 0.189, 0.9444], ["O", 0.2573, 0.6763, 0.9241], ["O", 0.7662, 0.8806, 0.692], ["O", 0.3853, 0.4643, 0.486], ["O", 0.8563, 0.4292, 0.6497], ["O", 0.8106, 0.3331, 0.188], ["Ta", 0.1459, 0.4272, 0.7886], ["Sn", 0.4102, 0.3238, 0.391], ["O", 0.8493, 0.2513, 0.8447], ["O", 0.1318, 0.9552, 0.06], ["Sn", 0.9589, 0.1159, 0.8714], ["Sn", 0.3541, 0.7726, 0.8221], ["O", 0.2957, 0.3786, 0.264], ["Sn", 0.7701, 0.5373, 0.5648], ["Ta", 0.0199, 0.5385, 0.0767], ["O", 0.6651, 0.0596, 0.8469], ["Sn", 0.1802, 0.9269, 0.232], ["O", 0.1124, 0.0785, 0.3005], ["O", 0.2993, 0.1297, 0.8478], ["Ta", 0.6959, 0.3995, 0.283], ["O", 0.7285, 0.277, 0.3995], ["O", 0.9785, 0.2197, 0.0146], ["O", 0.4941, 0.4786, 0.8426], ["O", 0.8429, 0.7729, 0.9436], ["O", 0.3385, 0.9726, 0.1597], ["Ta", 0.4808, 0.899, 0.0917], ["Sn", 0.8927, 0.9842, 0.3111], ["O", 0.0991, 0.037, 0.8291], ["O", 0.2619, 0.8734, 0.7245], ["Sn", 0.1187, 0.1727, 0.4537], ["O", 0.3935, 0.5098, 0.0786], ["O", 0.6362, 0.4961, 0.1694], ["Sn", 0.3053, 0.6579, 0.0872], ["Sn", 0.0591, 0.198, 0.1696], ["O", 0.4525, 0.7426, 0.0594], ["Sn", 0.3994, 0.3276, 0.8098], ["Sn", 0.2933, 0.0506, 0.0025], ["Sn", 0.8217, 0.3129, 0.014], ["O", 0.3732, 0.0771, 0.6453], ["O", 0.1547, 0.0691, 0.5845], ["O", 0.5105, 0.2539, 0.5143], ["O", 0.1432, 0.5438, 0.6785], ["Sn", 0.9649, 0.8543, 0.0603], ["O", 0.0814, 0.2942, 0.3263], ["O", 0.1615, 0.4904, 0.4488], ["Ta", 0.1307, 0.4491, 0.2942], ["O", 0.0879, 0.5034, 0.9222], ["O", 0.053, 0.3045, 0.7437], ["O", 0.9937, 0.5152, 0.2488], ["O", 0.2545, 0.7623, 0.2306], ["Sn", 0.5405, 0.5942, 0.722], ["O", 0.8928, 0.0844, 0.7096], ["O", 0.7556, 0.5052, 0.3916], ["O", 0.7377, 0.1958, 0.6195], ["O", 0.4598, 0.8849, 0.4835], ["O", 0.2947, 0.1941, 0.4305], ["O", 0.6452, 0.6226, 0.9749], ["O", 0.8776, 0.6671, 0.5519], ["Ta", 0.7281, 0.0391, 0.6993], ["O", 0.9264, 0.9287, 0.4683], ["O", 0.9134, 0.1114, 0.2051], ["O", 0.6948, 0.7996, 0.4192], ["O", 0.2849, 0.6817, 0.4793], ["O", 0.5173, 0.0786, 0.3782], ["O", 0.8913, 0.9883, 0.9678]]}, "run_times": ["r²SCAN and HSE06 on the channel's crystal in our DFT code (4 atoms): 11 s on 16 vCPUs (Intel Xeon).", "melt, quench and vibrations of the glass with PET-MAD, 6 runs (104 atoms): 1,802 to 2,399 s each on 4 vCPUs (AMD EPYC).", "r²SCAN relaxation of the glass in our DFT code, 6 runs (104 atoms): 273 to 554 s each on 16 vCPUs (Intel Xeon).", "levels of the glass in our DFT code, once with HSE06 and twice with dielectric-dependent PBE0, 6 runs (104 atoms): 422 to 854 s each on 16 vCPUs (Intel Xeon).", "melt and quench of the insulator on the channel with PET-MAD, 10 runs (284 atoms): 548 to 3,017 s each on 16 vCPUs (AMD EPYC, Intel Xeon).", "r²SCAN relaxation of the stack in our DFT code, 10 runs (374 atoms): 491 to 1,434 s each on 16 vCPUs (Intel Xeon)."]}